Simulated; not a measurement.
{"step": "Ir(acac)(CO)2* → Ir(acac)(CO)* + CO*", "abbreviations": {"acac": "acetylacetonate, C5H7O2"}, "face": "Ir(100)", "about": "Part of a network of reactions for the thermal atomic layer deposition of Ir on itself. The slab was cut from the crystal at rev-vdW-DF2's lattice (a = 3.859 Å), and is 7.7 Å thick, with its lowest 60% of atoms held. In rev-vdW-DF2 its surface energy is 22% above that of the lowest face that was tried, (111). In rev-vdW-DF2's tests of this slab with Cl, CO and an adatom, a finer k-mesh than the energies' moved an energy of adsorption by up to 0.009 eV (0.5%), a wider cell (where the site was the same) by 0.02 eV (0.9%), and more held layers by 0.06 eV (3.3%), where the percentages are of those energies' mean size. This face is as it was cut. A real clean Ir(100) takes on a denser, nearly hexagonal top layer, which many adsorbates undo, and which wasn't calculated.", "method": "Plane-wave PAW DFT in our DFT code. rev-vdW-DF2 made the structures and vibrations, from starts that learned potentials proposed, and r²SCAN+rVV10, optB88-vdW and RPBE are single points on those structures. optB88-vdW is close kin to rev-vdW-DF2, so their agreement shows little, and RPBE has no dispersion, so it binds large fragments too weakly. A star marks what is adsorbed. Each fragment is alone in its cell on a clean face, where a film that grows is crowded and rough. Energies are electronic, with no zero-point energy unless they say so. The slab is Ir125, with its lowest 75 atoms held, in a cell of 1.86 nm² by 25 Å, with a dipole correction. Its k-mesh is 2×2 shifted for structures and 3×3 shifted for energies, which are extrapolated from a Gaussian smearing of 0.2 eV. Each energy had a search for lower electronic states. rev-vdW-DF2's also tested for a magnet, and the other methods have spin only where it found one. Wavenumbers are with the slab held still, so by the reduced mass the stretch of a bond to one of its atoms is too low, by up to about half where that atom is much the lighter. Reactants and products are each at their lowest found, and apart, from runs that aren't among those timed here. For a metal complex that any cycle doses, a whole silane, H2, O2, O3 and N2O, that is only among the forms in which it lands from the gas. Free molecules and solids were relaxed in rev-vdW-DF2 too, in cells and meshes of their own, and each method has one cutoff for them and the slab. Atoms count as bonded within 1.22 times the sum of their covalent radii plus 0.1 Å, and hollows of different stacking aren't told apart.", "search": "The learned potential PET-MAD began 18 scans and 40 guesses with the bonds half made, and refined the lowest, which it also tried at 24 other places. Another learned potential climbed from 32 copies of the lowest tops. DFT tried 3 of the lowest paths, and a lower one may exist. Moves between sites and conformers are taken to be faster than the step. One calculator jumped between all these structures, which is the likely cause of any warning on its trajectory's energy.", "known_errors": ["Against 15 barriers of small molecules on Ru, Rh, Ir and NiAl, derived from measurements (three are those of functionals that match molecular beams, one of them RPBE), the mean absolute error was 0.41 eV (46% of the mean size) in rev-vdW-DF2, 0.50 (55%) in r²SCAN+rVV10, 0.35 (39%) in optB88-vdW and 0.16 (18%) in RPBE. On average rev-vdW-DF2 put the 7 from the gas 0.56 eV (77%) too low, the 5 splittings on the surface 0.29 eV (31%) too low and the 3 recombinations 0.28 eV (22%) too high. In rev-vdW-DF2, 29 differences between them of over 0.2 eV (0.87 on average) were 58% off, and 86% had the right sign. So rev-vdW-DF2 missed our pass mark (0.2 eV and 25%, with differences under 50% off and 85% right in sign). RPBE met it. Trends between faces are barely tested. No measured case had a halogen, a precursor or a large ligand, or was on Mo or a silicide.", "In all 26 whole reactions that were checked against tabulated enthalpies (of metal halides, carbonyls and RuO₄), all four methods put the way from the gaseous precursor to the film too far uphill, by a mean 1.6 to 1.9 eV a molecule (47% to 57% of the mean size). Their spread doesn't show this error, and how it's shared among the steps is unknown.", "A random 162 steps were searched again on PET-MAD alone, about three times as hard and from another seed. In rev-vdW-DF2 its top was over 0.1 eV lower (about 14% of a typical barrier) in 24, and that much higher in 11. Only 10 of the lower ones were converged saddles that lead to the products, and those were at most 0.5 eV lower.", "As a test of the program alone, VASP made r²SCAN+rVV10 single points on the same structures for 1099 steps of smaller fragments without spin. Its barriers differed from our DFT code's by a mean 0.004 eV (0.6% of their mean size), and by at most 0.03."], "outcome": "The top is a saddle that was converged on DFT's forces, with a negative curvature along its mode. DFT relaxations from its two sides gave the structures before and after it. Those could stop at 0.05 eV/Å, so either may be a shelf and no true minimum.", "top_above_the_reactants_eV": {"rev-vdW-DF2": 0.07, "r²SCAN+rVV10": 0.09, "optB88-vdW": -0.04, "RPBE": -0.42, "range": "0.51 eV, 329% of their mean size (0.13 eV without RPBE)"}, "top_above_the_free_molecule_eV": {"rev-vdW-DF2": -3.4, "r²SCAN+rVV10": -4.01, "optB88-vdW": -3.41, "RPBE": -1.45, "range": "2.56 eV, 83% of their mean size (0.61 eV without RPBE)", "signs": "agree"}, "reaction_energy_eV": {"rev-vdW-DF2": -0.73, "r²SCAN+rVV10": -0.86, "optB88-vdW": -0.69, "RPBE": -0.72, "range": "0.17 eV, 23% of their mean size (0.17 eV without RPBE)", "signs": "agree"}, "rates": {"about": "By transition-state theory, at kT/h over the highest in free energy of the top and the two sides, with no tunnelling, diffusion or count of equivalent paths. Where two fragments meet, a constant is per site, and is to be multiplied by both coverages. The adsorbate's atoms vibrate harmonically on a rigid slab, with imaginary modes and those under 50 cm⁻¹ raised to that, which understates the entropy of what is loosely bound.", "°C": [200, 300, 400], "forward": {"rev-vdW-DF2_zero_point_change_to_the_top_eV": 0.02, "rev-vdW-DF2_prefactor_over_the_top_at_300_°C_per_s": "5.0e+13", "log10_rate_constant_per_s": {"rev-vdW-DF2": [12.7, 12.9, 13.1], "r²SCAN+rVV10": [12.5, 12.7, 12.9], "optB88-vdW": [13.0, 13.1, 13.1], "RPBE": [13.0, 13.1, 13.1], "range": [0.5, 0.4, 0.2], "range_without_RPBE": [0.5, 0.4, 0.2]}}, "backward": {"rev-vdW-DF2_zero_point_change_to_the_top_eV": 0.03, "rev-vdW-DF2_prefactor_over_the_top_at_300_°C_per_s": "4.4e+13", "log10_rate_constant_per_s": {"rev-vdW-DF2": [4.8, 6.4, 7.5], "r²SCAN+rVV10": [3.2, 5.1, 6.4], "optB88-vdW": [5.5, 6.9, 7.9], "RPBE": [5.1, 6.6, 7.6], "range": [2.3, 1.8, 1.5], "range_without_RPBE": [2.3, 1.8, 1.5]}}, "from_the_gas": {"about": "Of an ideal gas that is trapped at every collision, and then either leaves or takes this step, on 15 sites a nm².", "collisions_per_site_and_s_at_10_Pa": [4300.0, 3900.0, 3600.0], "log10_chance_per_collision": {"rev-vdW-DF2": [0.0, 0.0, 0.0], "r²SCAN+rVV10": [0.0, 0.0, 0.0], "optB88-vdW": [0.0, 0.0, 0.0], "RPBE": [0.0, 0.0, 0.0], "range": [0.0, 0.0, 0.0], "range_without_RPBE": [0.0, 0.0, 0.0]}}}, "in_rev-vdW-DF2": {"apart": {"Ir(acac)(CO)2*": "Ir to 4 Ir; C to 1 Ir (×3); O to 1 Ir", "Ir(acac)(CO)*": "Ir to 4 Ir; C to 1 Ir (×2); O to 1 Ir (×2); C to 2 Ir", "CO*": "C to 1 Ir"}, "along_the_path": {"before": {"eV_against_the_top_on_the_structures_mesh": -0.04, "parting_Ir1–C18_Å": 2.12, "bonded": "Ir to 4 Ir; C to 1 Ir (×2)"}, "top": {"eV_against_the_top_on_the_structures_mesh": 0.0, "parting_Ir1–C18_Å": 2.47, "bonded": "Ir to 4 Ir; C to 1 Ir (×2)"}, "after": {"eV_against_the_top_on_the_structures_mesh": -0.04, "parting_Ir1–C18_Å": 2.98, "bonded": "Ir to 4 Ir; C to 1 Ir (×2)"}}, "at_the_top": {"bonds_to_the_slab_Å": {"Ir1–Ir(s)": [2.66, 2.74, 2.76, 2.78], "C16–Ir(s)": [1.95], "C18–Ir(s)": [1.87]}, "own_bonds_Å": {"C2–C6": 1.5, "Ir1–O7": 2.03, "C6–O7": 1.3, "C6–C8": 1.39, "C8–C10": 1.4, "C10–C11": 1.5, "Ir1–O15": 2.04, "C10–O15": 1.29, "Ir1–C16": 2.06, "C16–O17": 1.18, "Ir1–C18": 2.47, "C18–O19": 1.17}, "bader_charge_e": -0.17, "bader_charges_e": {"Ir1": 0.65, "C2": 0.02, "C6": 0.69, "O7": -1.05, "C8": -0.03, "C10": 0.72, "C11": 0.02, "O15": -1.04, "C16": 0.81, "O17": -1.06, "C18": 0.89, "O19": -1.08}, "work_function_eV": {"clean": 5.81, "with_it": 5.23}, "d_band_centre_of_the_bonded_atoms_when_clean_eV": -2.03, "largest_move_of_a_slab_atom_Å": 0.25, "wavenumbers_cm-1": "89i 27 31 52 58 69 76 89 93 102 120 148 161 176 218 234 253 270 297 395 407 419 436 445 472 484 522 599 638 674 787 929 940 999 1009 1011 1017 1173 1262 1337 1342 1344 1402 1407 1420 1427 1498 1523 1811 1922 2907 2921 2995 3006 3058 3060 3120", "structure_Å": "Ir1 0.00 0.00 1.98; C2 -2.95 -2.52 3.85; H3 -2.26 -3.19 4.38; H4 -3.23 -3.02 2.91; H5 -3.85 -2.34 4.46; C6 -2.25 -1.24 3.51; O7 -1.13 -1.43 2.88; C8 -2.79 0.00 3.84; H9 -3.75 0.01 4.34; C10 -2.16 1.24 3.63; C11 -2.81 2.51 4.07; H12 -3.15 3.05 3.16; H13 -2.08 3.16 4.57; H14 -3.67 2.34 4.72; O15 -1.02 1.41 3.06; C16 1.59 1.31 2.10; O17 2.10 1.69 3.09; C18 1.73 -1.76 2.08; O19 2.00 -2.04 3.17; Ir(s) 1.52 -1.53 0.23; Ir(s) 1.55 1.33 0.15; Ir(s) -1.25 -1.47 0.00; Ir(s) -1.25 1.27 0.01"}}, "notes": ["Whatever has over nine atoms other than H is in a wider cell than the rest. Each energy is taken against its own cell's clean slab.", "In optB88-vdW, RPBE the top lies below the reactants or the products, so the barrier is only the rise to the higher of those."], "doubts": ["Some of these results are doubtful; see the notes after them."], "notes_on_the_results": {"doubts": ["On PET-MAD the molecule broke as it landed in 39 of 112 tries, so it probably also has a faster way to split than this one."]}, "run_times": ["a search for a fragment's poses with the learned potential PET-MAD (144 atoms): 3,476 s on 16 vCPUs (AMD EPYC).", "a search for a step's saddles with the learned potential PET-MAD (144 atoms): 2,125 s on 16 vCPUs (Intel Xeon).", "rev-vdW-DF2 search for a saddle and its ends in our DFT code, with the learned potential PET-MAD choosing the steps, 2 runs (144 atoms): 1,016 to 6,836 s each on 16 vCPUs (AMD EPYC, Intel Xeon).", "rev-vdW-DF2 relaxation of a slab in our DFT code (125 atoms): 186 s on 16 vCPUs (Intel Xeon).", "a run of our DFT code that needed more memory, 2 runs (125 to 144 atoms): 450 to 665 s each on 16 vCPUs (Intel Xeon).", "rev-vdW-DF2 single point on a slab in our DFT code, with a search for lower electronic states, 2 runs (125 to 144 atoms): 555 to 863 s each on 32 vCPUs (AMD EPYC, Intel Xeon).", "r²SCAN+rVV10 single point on a slab in our DFT code, with a search for lower electronic states, 2 runs (125 to 144 atoms): 405 to 1,631 s each on 16 vCPUs (AMD EPYC, Intel Xeon).", "optB88-vdW single point on a slab in our DFT code, with a search for lower electronic states, 2 runs (125 to 144 atoms): 155 to 374 s each on 16 vCPUs (AMD EPYC, Intel Xeon).", "RPBE single point on a slab in our DFT code, with a search for lower electronic states, 2 runs (125 to 144 atoms): 158 to 231 s each on 16 vCPUs (AMD EPYC, Intel Xeon).", "rev-vdW-DF2 single point on a slab in our DFT code, with a search for lower electronic states (125 atoms): 291 s on 16 vCPUs (Intel Xeon).", "searches for saddles and their ends with a learned potential, and not DFT (144 atoms): 25 s on one shared H100.", "rev-vdW-DF2 force constants of an adsorbate by finite differences in our DFT code, 4 runs (144 atoms): 1,350 to 2,874 s each on 16 vCPUs (AMD EPYC, Intel Xeon)."]}